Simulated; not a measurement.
{"formula": "Na2Pd3Si", "space_group": "R-3m", "property": "Bader charges", "method": {"name": "r²SCAN, with Bader's analysis of the density", "program": "our DFT code", "known_error": "In our tests on over 100 crystals, our DFT code's and VASP's mean charges of an element differed by 0.01 e in the median, and by about 0.3 e at most, in perchlorates, where our DFT code's match a calculation with all the electrons."}, "notes": ["A Bader charge is not an oxidation state: in a salt it's usually smaller, and in an alloy it also counts how the atoms share the space.", "Our own script averages the atoms' charges, and gives any maximum of the density on a bond between two like atoms of a non-metal or metalloid to those atoms.", "Electrons between the atoms, as in an electride, count as an atom's unless the density has a maximum there."], "structure": {"cell": {"a": 5.539, "c": 11.37}, "sites": [["Na", "6c", 0, 0, 0.3785], ["Pd", "9d", 0.5, 0, 0.5], ["Si", "3a", 0, 0, 0]], "relaxed_in": "r²SCAN", "starting_structure": "a calculated one from the Open Quantum Materials Database"}, "values": {"mean_charges_e": {"Na": 0.8, "Pd": -0.64, "Si": 0.32}, "mean_basin_volumes_Å3": {"Na": 8.4, "Pd": 22.6, "Si": 16.0}}, "ground_state": {"method": "r²SCAN", "program": "our DFT code", "energy_above_hull_meV_per_atom": 0, "magnetic_order": "none"}, "run_times": {"this_property": ["Our DFT code, r²SCAN single point with Bader charges (6 atoms, 10×10×10 k-mesh): 45 s on 4 vCPUs (Intel Xeon)."]}}